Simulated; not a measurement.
{"property": "cleavage", "host": "HfC", "host_structure": "rock-salt", "plane": "(1 0 0)", "series": ["The cleavage of rock-salt HfC", "The cleavage of rock-salt crystals on (1 0 0)"], "definition": "The work of separation is the energy to part the crystal at a cut, per unit area, and so is the sum of the two new faces' energies. The rigid one moves the two sides apart with no atom relaxed, and the traction is its slope with the opening. The cut is the one with the lowest relaxed work that was found in the plane's own cell, and the lowest work also counts any wider cell that was searched. Griffith's toughness is the stress intensity at which a sharp mode-I crack on this plane releases the lowest work, by anisotropic elasticity in plane strain. It is given as a range over the directions of the crack's front. It leaves out lattice trapping and plastic flow, so a ductile metal's real toughness is far higher. The z axis is the plane's normal, so a slab's upper face is (1 0 0).", "method": "r²SCAN in VASP 6.6.1 (a patched build), on 14 atoms that are 16.2 Å thick, in a cell of 3.28 × 3.28 Å, with about 12.5 Å of vacuum once they're apart. The learned potential PET-MAD ranked 2 cuts of the plane's own cell, and searched the lowest for other forms, in 34 relaxations from shakes and bursts of heat. It searched 2 doubled cells and the 2×2 one likewise, for reconstructions and stepped cuts, in 409 more. r²SCAN then relaxed the starts that are listed, and every value and structure here is DFT's. No atom was added or removed, and a reconstruction of a longer period would be missed. Proposed forms in which a layer peels off were left out, since in a metastable crystal they begin another phase. So were clean faces on which the search's heat or hard shakes had put an atom on another element's site, or sunk one metal below another, which takes diffusion. The slab's middle, with 2 of its atoms, was held as in the crystal. The rest was relaxed on 81 k-points, and the energy is on 200 k-points, with Methfessel–Paxton smearing of 0.2 eV and, where its faces differ, a dipole correction. A relaxation had that only if the slab has a gap and its two vacuum levels differ by over 1 eV. The closed cell has the same points in the plane, and its cut was opened by lengthening its third vector, with fewer points along that as it opens, which can move the curve's tail by up to 3% of the work. All values are from plane waves to 600 eV and the PAW datasets Hf_sv_GW and C_GW_new. Stresses were corrected for the basis's Pulay stress. Moments, parallel on each face, were tried on any d elements among the atoms that lose bonds, and then also on any C or N that loses about three or more. A magnetic state is given if it's over 4 meV lower, so where moments are just setting in, a traction can be too high by a few per cent of the peak. PBEsol, RPBE and r²SCAN+rVV10 repeated the key energies, and the traction at r²SCAN's peak, as single points on its structures, strained to their own lattices, but for r²SCAN+rVV10, which is on r²SCAN's. The other functionals had the starting moments of r²SCAN's magnetic states, and tried no others. Bader's charges are from critic2. Neighbours are listed out to 2.83 Å, or to 1.22 times the nearest one's distance if that is more, and gaps are those on the k-mesh. There is no spin–orbit coupling, zero-point motion or temperature.", "known_errors": "The main method missed its check against published measurements, most of them taken from abstracts or at second hand: Griffith's toughness was off by 64% (1.3 MPa√m) at the median of 12 measured planes of metallic crystals, and too low in 9, as plastic flow adds to the real one, and the order was right in 60% of the pairs whose measurements differ by over 30%. The plane of lowest toughness was one that is seen to cleave most readily in 36 of 47 crystals. In a sample of planes, a finer k-mesh or a thicker slab moved the work by under 1%, but by 3% where a face reconstructs deeply. Single points in a second code, our DFT code, on the same structures gave most works within 2%, and all within about 4%. With dispersion a slab still attracts its images: twice the vacuum raised such functionals' works by up to 0.013 J/m², which is 3% of a layered crystal's. A harder search of the wider cells was then added wherever a wider form competes, except in metallic elements, but such a plane may have a still lower one. The traction is that of the cut of the lowest rigid work, and on the learned potential another cut's peak is over 10% lower in 4% of planes.", "rigid_work_of_separation_J_per_m2": {"r2SCAN": 3.93, "PBEsol": 4.1, "RPBE": 3.27, "r2SCAN+rVV10": 4.51}, "relaxed_work_of_separation_J_per_m2": {"r2SCAN": 3.73, "PBEsol": 3.89, "RPBE": 3.06, "r2SCAN+rVV10": 4.3}, "agreement_on_the_lowest_work": "The methods span 1.24 J/m², or 33% of their mean size.", "peak_traction_GPa": {"r2SCAN": 30.4, "PBEsol": 32.0, "RPBE": 26.8, "r2SCAN+rVV10": 32.0}, "agreement_on_the_traction": "The methods span 5.2 GPa, or 17% of their mean size.", "opening_at_the_peak_r2SCAN_ang": 0.45, "Griffith_toughness_r2SCAN_MPa_sqrt_m": [1.35, 1.36], "stiffness_along_the_normal_r2SCAN_GPa": 534, "cut": {"bonds_broken_in_the_cell": "2 Hf–C of 2.32 Å", "outermost_atoms": "1 Hf + 1 C on both faces", "gap_between_its_atomic_planes_ang": 2.32, "bonds_broken_per_nm2": 18.6, "rigid_work_per_broken_bond_r2SCAN_eV": 1.32}, "perfect_crystal_r2SCAN": {"space_group": "Fm-3m (225)", "conventional_cell_to_which_the_indices_refer": {"a_ang": 4.641}, "atoms": [{"element": "Hf", "neighbours_ang": "6 C at 2.320", "bader_charge_e": 2.01}, {"element": "C", "neighbours_ang": "6 Hf at 2.320", "bader_charge_e": -2.01}]}, "rigid_opening_r2SCAN": {"columns": ["opening_ang", "energy_J_per_m2", "traction_GPa"], "rows": ["0 | 0.0 | -0.06", "0.15 | 0.162 | 19.4", "0.3 | 0.527 | 28.0", "0.45 | 0.97 | 30.4", "0.6 | 1.42 | 29.4", "0.8 | 1.973 | 25.6", "1.05 | 2.535 | 19.7", "1.4 | 3.09 | 12.5", "1.9 | 3.53 | 6.01", "2.6 | 3.787 | 2.15", "3.6 | 3.898 | 0.51", "apart | 3.931 | –"]}, "starts_on_the_coarser_mesh_r2SCAN": [{"start": "the rigid cut", "work_J_per_m2": 3.73, "ended": "as the one given"}, {"start": "a shake of the best", "work_J_per_m2": 3.73}], "relaxed_slab_r2SCAN": {"work_function_eV": 4.19, "outermost_atoms_of_either_face": [{"element": "C", "depth_ang": 0.0, "moved_outwards_ang": 0.0, "moved_sideways_ang": 0.0, "neighbours_ang": "4 Hf at 2.322, 1 Hf at 2.346", "bader_charge_e": -1.94}, {"element": "Hf", "depth_ang": 0.08, "moved_outwards_ang": -0.08, "moved_sideways_ang": 0.0, "neighbours_ang": "1 C at 2.219, 4 C at 2.322", "bader_charge_e": 1.99}, {"element": "C", "depth_ang": 2.3, "moved_outwards_ang": 0.02, "moved_sideways_ang": 0.0, "neighbours_ang": "1 Hf at 2.219, 4 Hf at 2.321, 1 Hf at 2.346", "bader_charge_e": -2.03}, {"element": "Hf", "depth_ang": 2.35, "moved_outwards_ang": -0.02, "moved_sideways_ang": 0.0, "neighbours_ang": "1 C at 2.286, 4 C at 2.321, 1 C at 2.346", "bader_charge_e": 2.01}], "structure": {"cell_ang": [[3.282, 0.0, 0.0], [0.0, 3.282, 0.0], [0.0, 0.0, 26.4]], "atoms_ang": ["Hf 1.641 1.641 6.333", "C -3.282 0.000 6.249", "Hf 3.282 3.282 8.595", "C -1.641 1.641 8.552", "Hf 4.922 4.922 10.898", "C 0.000 3.282 10.881", "Hf 6.563 6.563 13.211", "C 1.641 4.922 13.211", "Hf 8.204 8.204 15.525", "C 3.282 6.563 15.541", "Hf 9.845 9.845 17.827", "C 4.922 8.204 17.871", "Hf 11.485 11.485 20.089", "C 6.563 9.845 20.173"]}}, "run_times": ["r²SCAN relaxation of the crystal, in VASP (2 atoms): 259 s on 16 vCPUs (AMD EPYC).", "a search of cuts and their faces on the learned potential PET-MAD (14 atoms): 83 s on 16 vCPUs (AMD EPYC).", "r²SCAN relaxation of a slab, in VASP (14 atoms): 484 s on 16 vCPUs (AMD EPYC).", "r²SCAN trial of moments, in VASP (14 atoms): 402 s on 16 vCPUs (AMD EPYC).", "r²SCAN relaxation of a slab, from a shake, in VASP (14 atoms): 880 s on 16 vCPUs (AMD EPYC).", "r²SCAN single point of the closed cell, in VASP (14 atoms): 320 s on 16 vCPUs (AMD EPYC).", "r²SCAN single point of a slab, in VASP, 2 runs (14 atoms): 424 to 698 s each on 16 vCPUs (AMD EPYC).", "r²SCAN single point of a partly opened cut, in VASP, 10 runs (14 atoms): 284 to 630 s each on 16 vCPUs (AMD EPYC, Intel Xeon).", "PBEsol relaxation of the crystal, in VASP (2 atoms): 28 s on 16 vCPUs (Intel Xeon).", "PBEsol single point of the closed cell, in VASP (14 atoms): 180 s on 16 vCPUs (AMD EPYC).", "PBEsol single point of a slab, in VASP, 2 runs (14 atoms): 156 to 209 s each on 16 vCPUs (AMD EPYC).", "PBEsol single point of a partly opened cut, in VASP (14 atoms): 301 s on 16 vCPUs (AMD EPYC).", "RPBE relaxation of the crystal, in VASP (2 atoms): 29 s on 16 vCPUs (AMD EPYC).", "RPBE single point of the closed cell, in VASP (14 atoms): 142 s on 16 vCPUs (AMD EPYC).", "RPBE single point of a slab, in VASP, 2 runs (14 atoms): 115 to 145 s each on 16 vCPUs (AMD EPYC).", "RPBE single point of a partly opened cut, in VASP (14 atoms): 220 s on 16 vCPUs (AMD EPYC).", "r²SCAN+rVV10 single point of the closed cell, in VASP (14 atoms): 423 s on 16 vCPUs (AMD EPYC).", "r²SCAN+rVV10 single point of a slab, in VASP, 2 runs (14 atoms): 275 to 383 s each on 16 vCPUs (AMD EPYC, Intel Xeon).", "r²SCAN+rVV10 single point of a partly opened cut, in VASP (14 atoms): 338 s on 16 vCPUs (AMD EPYC).", "a search of faces in a wider cell on the learned potential PET-MAD, 3 runs (28 to 56 atoms): 276 to 500 s each on 16 vCPUs (AMD EPYC, Intel Xeon).", "r²SCAN phonons and stiffness of the unstrained crystal, in VASP (32 atoms): 1,386 s on 32 vCPUs (AMD EPYC)."]}